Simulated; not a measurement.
{"film": "hydrogenated amorphous silicon nitride (SiN:H) with 20% H", "gas": "Ar", "method": "Plane-wave PAW DFT in VASP 6.6.1, at Γ, in fixed periodic cells with one neutral molecule or atom of the gas. The learned potential PET-MAD-S 1.6, with D3, proposed the sites and paths, and chose the optimiser's steps. Any structure here was then relaxed on r²SCAN+rVV10's own forces, with a cutoff of 400 eV and VASP's standard PAW datasets for most non-metals. Those settings also gave the vibrations, and leave multiple bonds such as N₂'s about 1% too long. Energies are single points at those structures, with more accurate datasets and a cutoff of 600 eV, in r²SCAN+rVV10, rev-vdW-DF2, PBE0-D3(BJ) and r²SCAN. The last lacks long-range dispersion, and any of them may prefer another site or path than the first's. Spin is assumed to be absent. Energies have no zero-point or thermal term, unless they say so.", "cells": "The film is modelled by 5 periodic cells, with no surface, which were chosen from 12 for a low energy and a wide gap. Each was built from chosen groups, with no dangling bond, by Wooten, Winer and Weaire's bond switching on our own rough springs, at a chosen 2.5 g/cm³, so its chemistry is assumed, and a deposited film has more defects. The learned potential PET-MAD-S 1.6 then relaxed each, with or without a brief anneal, and kept whichever of 40 or more local disturbances lowered it, and r²SCAN+rVV10 relaxed it to zero stress. Relaxing them left one twofold N, in the fourth. This case tried 5 of them, with their atoms relaxed again in VASP.", "check_against_measurements": "This case has no verdict of its own. r²SCAN+rVV10's medians, with zero-point energy, were compared with measurements by marks that were set beforehand. For He, Ne, H₂, O₂, Ar and N₂ in plain, melt-quenched amorphous SiO₂ they're 0.07 eV from silica glass's heats of solution on average, and five bind too strongly. That passes the mark of 0.1 eV, but is 64% of their mean size, so it shows little more than that they're small. SiO₂ of ordinary density that was built by bond switching does the same.", "known_errors": "These are in r²SCAN+rVV10, with percentages of the values' mean size. A case's cells scatter by 0.12 eV (33%) on average, as a standard deviation, so a median of five is itself rough. In cells of 22 films, nearly all of light elements, eight k-points, relaxing at the final settings, or single points in a second code (our DFT code) each moved the value by at most 0.006 eV (under 2%) on average, as did eight copies of the cell with one molecule, in the learned potential. A harder search from another seed found a site more than 0.05 eV lower in 1 of 30 cells, by 0.38 eV (57% of that one).", "film_alone": {"atoms_in_a_cell": {"Si": 44, "N": 62, "H": 26}, "density_g_per_cm3": 2.52, "median_gap_at_Γ_eV": {"r²SCAN+rVV10": 4.0, "rev-vdW-DF2": 3.49, "PBE0-D3(BJ)": 5.73, "r²SCAN": 4.16}}, "definitions": "A cell's energy of solution is that of moving one molecule or atom from the vacuum to the lowest site found in that cell, and is negative where it binds. The gas has to stay whole, with no new covalent bond, though it may bind to a metal's ion, and H₂O, NH₃, HF and H₂ to any cation. The potential relaxed it from dozens of starts in each cell, and r²SCAN+rVV10 from the lowest few of those. A real film also has rare sites that cells so small lack, which could hold the first of a gas more tightly. The gas's vibrations are harmonic, with the film held. One whose force constant is negative or under 0.05 eV/Å² is listed as soft, and is raised to that wherever it's used. The film's strain energy is that of its atoms as they stand, with the gas taken away, minus the relaxed film's. Two of the film's atoms count as bonded up to 0.33 Å beyond their covalent radii's sum, but not a metal to a metal, Si or Ge, nor two cations that only share an edge. A bond is listed as broken or made only if their distance also changes by more than 0.5 Å.", "cells_with_a_value": 5, "median_energy_of_solution_eV": {"r²SCAN+rVV10": 0.22, "rev-vdW-DF2": 0.3, "PBE0-D3(BJ)": 0.22, "r²SCAN": 0.48}, "methods_with_dispersion_agree": {"on_the_sign": true, "spread_eV": 0.08, "as_a_percent_of_r²SCAN+rVV10's": 36}, "r²SCAN+rVV10's_median_with_the_gas's_zero-point_energy_eV": 0.24, "by_cell": {"cell 1": {"energy_above_the_free_gas_eV": {"r²SCAN+rVV10": 0.22, "rev-vdW-DF2": 0.3, "PBE0-D3(BJ)": 0.22, "r²SCAN": 0.48}, "r²SCAN+rVV10": {"zero-point_energy_above_the_free_gas's_eV": 0.02, "gas's_wavenumbers_per_cm": [70, 130, 170], "nearest_contacts_Å": "Ar···H 2.46, Ar···H 2.46, Ar···H 2.58, Ar···H 2.58, Ar···H 2.63, Ar···H 2.80", "gas's_Bader_charge": -0.02, "from_its_centre_to_the_untouched_film's_nearest_atom_Å": 2.19, "film's_largest_move_Å": "H 0.29", "film's_strain_energy_eV": 0.11, "film's_bonds_changed": "none", "film's_atoms_within_4_Å_of_that_centre": "H -0.88 1.57 1.68; H 2.39 0.56 -0.22; H -0.02 -2.44 -0.83; H -1.76 -1.55 -1.09; H -2.49 0.50 -0.70; H 1.29 -1.65 1.86; H -1.43 -1.54 1.88; H 0.03 2.38 -1.53; N -1.69 2.07 1.32; N 0.90 -2.57 -1.25; N -0.89 2.79 -1.41; N 0.82 -1.81 2.75; Si 3.40 -0.48 -0.26; N -3.06 1.03 -1.35; N 2.87 -1.90 0.68; Si -1.33 3.32 0.17; H 3.00 0.28 1.93; N -0.24 0.59 3.63; H 0.29 1.46 3.50; N -3.58 -0.36 1.28; Si -2.17 2.13 -2.31; Si 2.19 -3.13 -0.28; Si -2.86 -1.84 1.84; Si -3.18 1.31 1.79; Si -3.01 -2.31 -1.01"}}, "cell 2": {"energy_above_the_free_gas_eV": {"r²SCAN+rVV10": 0.42, "rev-vdW-DF2": 0.55, "PBE0-D3(BJ)": 0.4, "r²SCAN": 0.67}, "r²SCAN+rVV10": {"zero-point_energy_above_the_free_gas's_eV": 0.02, "gas's_wavenumbers_per_cm": [80, 130, 190], "nearest_contacts_Å": "Ar···H 2.28, Ar···H 2.50, Ar···H 2.55, Ar···H 2.59, Ar···H 2.68, Ar···H 2.80", "gas's_Bader_charge": -0.03, "from_its_centre_to_the_untouched_film's_nearest_atom_Å": 2.05, "film's_largest_move_Å": "H 0.53", "film's_strain_energy_eV": 0.15, "film's_bonds_changed": "none", "film's_atoms_within_4_Å_of_that_centre": "H -0.65 2.18 -0.06; H 1.65 0.03 -1.88; H 2.21 -1.03 0.76; H 0.19 -2.07 1.55; H -1.57 0.34 2.15; H -1.91 -2.02 0.33; N 2.30 -0.68 1.72; N -2.21 0.95 -1.77; N 1.22 -0.31 -2.73; N -0.63 2.88 -0.79; Si 1.12 -1.55 2.58; N -2.13 -0.48 2.39; H 0.57 -3.16 -0.86; H 2.16 2.44 -0.64; Si -2.95 -1.32 1.12; N -2.87 1.84 0.88; H -2.49 0.32 -2.52; Si -1.48 2.41 -2.20; H 0.65 2.37 2.61; Si -3.41 1.13 -0.56; Si 0.81 -2.05 -2.90; H -0.68 -2.08 -3.04; N 0.22 -0.65 3.78; N 1.16 -3.31 -1.69; H -3.26 1.35 1.69; N -3.91 -0.48 -0.17; Si 0.75 0.98 -3.80"}}, "cell 3": {"energy_above_the_free_gas_eV": {"r²SCAN+rVV10": 0.42, "rev-vdW-DF2": 0.53, "PBE0-D3(BJ)": 0.39, "r²SCAN": 0.68}, "r²SCAN+rVV10": {"zero-point_energy_above_the_free_gas's_eV": 0.02, "gas's_wavenumbers_per_cm": [80, 150, 160], "nearest_contacts_Å": "Ar···H 2.31, Ar···H 2.46, Ar···H 2.51, Ar···H 2.55, Ar···H 2.55, Ar···H 2.90", "gas's_Bader_charge": -0.02, "from_its_centre_to_the_untouched_film's_nearest_atom_Å": 2.16, "film's_largest_move_Å": "H 0.30", "film's_strain_energy_eV": 0.15, "film's_bonds_changed": "none", "film's_atoms_within_4_Å_of_that_centre": "H 1.01 -1.84 -0.96; H -1.68 0.12 1.79; H 0.71 1.18 -2.10; H -1.45 2.09 -0.13; H -0.06 1.01 2.34; H 2.70 0.09 1.05; H -2.55 0.08 -1.42; N 1.05 2.09 -1.78; N 2.55 0.96 1.55; N -1.66 2.47 -1.06; Si -2.52 -1.06 1.77; N -1.89 -2.54 1.04; N 0.50 1.39 3.10; N -0.05 -2.03 2.82; N -2.94 -0.82 -1.68; H -0.70 -1.78 -3.05; Si 1.62 -3.14 -0.72; H 0.93 -1.83 3.04; Si -0.26 3.27 -1.76; Si -0.44 -3.31 1.71; Si 2.07 0.77 3.18; H 0.63 3.47 1.70"}}, "cell 4": {"energy_above_the_free_gas_eV": {"r²SCAN+rVV10": -0.32, "rev-vdW-DF2": -0.31, "PBE0-D3(BJ)": -0.31, "r²SCAN": -0.1}, "r²SCAN+rVV10": {"zero-point_energy_above_the_free_gas's_eV": 0.01, "gas's_wavenumbers_per_cm": [20, 30, 50], "nearest_contacts_Å": "Ar···H 2.73, Ar···H 2.87, Ar···H 3.15, Ar···H 3.27, Ar···H 3.36, Ar···H 3.41", "gas's_Bader_charge": -0.01, "from_its_centre_to_the_untouched_film's_nearest_atom_Å": 2.73, "film's_largest_move_Å": "H 0.01", "film's_strain_energy_eV": 0.0, "film's_bonds_changed": "none", "film's_atoms_within_4_Å_of_that_centre": "H 1.01 2.35 -0.97; H 0.75 2.53 1.13; H 2.27 -0.55 -2.10; H -0.32 -2.95 1.37; H -2.45 -2.31 -0.04; H -2.29 -0.68 -2.43; H 3.42 -0.10 0.39; H -0.49 2.24 2.60; N -2.77 -2.15 0.91; H -1.04 -2.16 -2.86; N 1.10 -3.21 -1.59; N 1.38 3.24 -1.29; N -2.78 1.84 -1.81; H -2.63 0.59 2.74; N 1.27 3.37 1.37; Si -2.42 0.66 -3.01; N 2.56 -1.22 -2.80; N -3.38 0.63 2.05"}}, "cell 5": {"energy_above_the_free_gas_eV": {"r²SCAN+rVV10": -0.3, "rev-vdW-DF2": -0.3, "PBE0-D3(BJ)": -0.3, "r²SCAN": -0.1}, "r²SCAN+rVV10": {"zero-point_energy_above_the_free_gas's_eV": 0.01, "gas's_wavenumbers_per_cm": ["soft", 30, 50], "nearest_contacts_Å": "Ar···H 3.26, Ar···H 3.27, Ar···H 3.29, Ar···H 3.51, Ar···N 3.58, Ar···H 3.64", "gas's_Bader_charge": -0.01, "from_its_centre_to_the_untouched_film's_nearest_atom_Å": 3.26, "film's_largest_move_Å": "H 0.01", "film's_strain_energy_eV": 0.0, "film's_bonds_changed": "none", "film's_atoms_within_4_Å_of_that_centre": "H -1.40 -2.83 -0.81; H 0.55 -3.01 1.17; H 0.65 3.11 -0.86; H -2.97 0.85 -1.66; N -2.99 -0.33 1.94; H 1.61 2.88 1.54; N 2.14 -1.09 -2.83; N 2.43 1.64 -2.32; H 1.58 1.89 -2.84; H -1.28 1.05 -3.51; N -0.98 -2.06 3.16; N -0.96 0.84 3.69; N 0.96 -3.51 -1.51; Si 0.36 -3.95 0.07; H 1.48 -0.92 -3.60"}}}, "run_times": ["r²SCAN+rVV10 relaxation and vibrations of the free gas, in VASP (1 atoms): 98 s on 16 vCPUs (Intel Xeon).", "single points in r²SCAN+rVV10, then rev-vdW-DF2, then r²SCAN, then PBE0-D3(BJ), in VASP, 16 runs (1 to 133 atoms): 177 to 2,034 s each on 16 vCPUs (AMD EPYC, Intel Xeon).", "r²SCAN+rVV10 relaxation of the film alone, in VASP, 8 runs (132 atoms): 137 to 942 s each on 16 vCPUs (AMD EPYC, Intel Xeon).", "the search for sites and paths with the learned potential PET-MAD-S 1.6, 5 runs (133 atoms): 2,089 to 2,951 s each on 16 vCPUs (AMD EPYC).", "r²SCAN+rVV10 relaxation of the gas at a site, in VASP, 10 runs (133 atoms): 150 to 263 s each on 16 vCPUs (AMD EPYC, Intel Xeon).", "r²SCAN+rVV10 search for the saddle at a top, in VASP, 8 runs (133 atoms): 271 to 744 s each on 16 vCPUs (AMD EPYC, Intel Xeon).", "r²SCAN+rVV10 relaxations from both sides of the highest top, in VASP, 5 runs (133 atoms): 1,142 to 3,846 s each on 16 vCPUs (AMD EPYC, Intel Xeon).", "single points in r²SCAN+rVV10, in VASP, 10 runs (132 atoms): 191 to 352 s each on 16 vCPUs (AMD EPYC, Intel Xeon).", "r²SCAN+rVV10 vibrations of the gas in the held film, in VASP, 10 runs (133 atoms): 378 to 535 s each on 16 vCPUs (AMD EPYC, Intel Xeon)."]}